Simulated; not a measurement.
{"formula": "CsEr2Cu3S5", "space_group": "Cmcm", "property": "relaxed structure and formation energy", "method": {"name": "r²SCAN", "program": "our DFT code", "known_error": "On compounds of trivalent lanthanides with 4f in the core in our tests, it missed measured volumes by 1.5% and five formation enthalpies by 0.1 eV per atom on average. Its competing phases and elements may have used any of our builds. Put on one zero, their energies agreed within 0.13 meV per atom in nine of ten, but about one magnetic run in fifty ended in another state."}, "notes": ["A learned potential took the relaxation's first steps, and DFT finished it. No distortion of lower symmetry was looked for, except any that an order of spins or orbitals brings, so the crystal may be unstable against one.", "The hull is built from a list of measured and predicted phases of these elements, in the same method. Most of those were relaxed by a learned potential and then loosely by DFT, which in a few left the potential's cell as it was.", "A label such as Cu1 counts that element's sites, in the structure's order.", "The formation energy is relative to bcc Cs, hcp Er (taken without spin, though weak 5d moments would lower that metal by about 20 meV per atom in r²SCAN with 4f frozen), fcc Cu and orthorhombic S₈.", "Our list of phases has no other structure of this formula, so none was compared.", "Er is calculated as trivalent, with its 4f electrons held in the core, so their moment and levels are left out. Its PAW file is pslibrary's, regenerated with an added f projector that was set by agreement with VASP.", "Holding 4f in the core leaves false steps in formation energy from one lanthanide to the next. The energy above the hull mostly cancels these steps. A frozen 4f shell overstates the lanthanides' contraction. In our r²SCAN tests against measured cells, insulators' volumes were typically 2% too large with Pr or Nd and 1 to 2% too small with Dy to Tm, against 0.5% too large with Y, La or Lu.", "r²SCAN puts Cu's and Ag's filled d levels too high, so such a compound's gap is typically 0.6 to 1.1 eV too narrow, and can close."], "structure": {"cell": {"a": 3.925, "b": 13.977, "c": 16.665}, "sites": [["Cs", "4c", 0, 0.0634, 0.25], ["Er", "8f", 0, 0.1929, 0.5921], ["Cu", "4c", 0, 0.3445, 0.25], ["Cu", "8f", 0, 0.4173, 0.5364], ["S", "4c", 0, 0.7692, 0.25], ["S", "8f", 0, 0.1695, 0.0676], ["S", "8f", 0, 0.4366, 0.1084]], "relaxed_in": "r²SCAN", "before_relaxation": {"source": "a measured one from the Crystallography Open Database", "space_group": "Cmcm", "cell": {"a": 3.948, "b": 14.109, "c": 16.672}, "sites": [["Cs", "4c", 0, 0.0644, 0.25], ["Er", "8f", 0, 0.1921, 0.5926], ["Cu", "4c", 0, 0.3463, 0.25], ["Cu", "8f", 0, 0.4184, 0.5392], ["S", "4c", 0, 0.7671, 0.25], ["S", "8f", 0, 0.1727, 0.0681], ["S", "8f", 0, 0.4366, 0.1099]]}}, "values": {"formation_energy_eV_per_atom": -1.456, "energy_above_hull_meV_per_atom": 0, "band_gap_eV": 1.75, "gap_is_direct": true, "least_direct_gap_eV": 1.75, "density_g_per_cm3": 5.95, "volume_Å3_per_atom": 20.78, "magnetic_order_without_4f_moments": "none", "dimensions_of_bonding": 3, "is_polar": false, "nearest_neighbours_Å": {"Cu–S": 2.23, "Er–S": 2.68, "Cs–S": 3.38}, "neighbours": {"Cs": "8 S (2 at 3.38, 2 at 3.48 and 4 at 3.54 Å) [1 more S at 4.11 Å]", "Er": "6 S (4 at 2.68 and 2 at 2.78 Å) and 5 Cu (1 at 3.27, 2 at 3.29 and 2 at 3.32 Å) [ErS₆ octahedron, angles 86 to 94°]", "Cu1": "4 S (2 at 2.23 and 2 at 2.69 Å, the nearest two 124° apart) [CuS₄, with angles of 103, 123 and 124°]", "Cu2": "4 S (3 at 2.37 and 1 at 2.43 Å), 1 Cu at 2.61 Å and 3 Er (1 at 3.27 and 2 at 3.29 Å) [CuS₄ tetrahedron, angles 106 to 114°]", "S1": "2 Cu at 2.23 Å (124° apart), 2 Er at 2.68 Å and 2 Cs at 3.48 Å", "S2": "2 Cu at 2.37 Å (112° apart), 3 Er (1 at 2.68 and 2 at 2.78 Å) and 1 Cs at 3.38 Å", "S3": "3 Cu (1 at 2.37, 1 at 2.43 and 1 at 2.69 Å), 2 Er at 2.68 Å and 2 Cs at 3.54 Å"}, "shortest_distances_of_other_pairs_Å": {"Cs–Cu": 3.64, "Cs–Cs": 3.93, "Er–Er": 3.93}, "lowest_mixture_of_other_formulas": [{"formula": "CsCu3S2", "space_group": "P-3m1", "share_of_atoms": 0.364, "formation_energy_eV_per_atom": -0.623, "structure_is_from": "the Materials Project"}, {"formula": "ErCuS2", "space_group": "Pnma", "share_of_atoms": 0.364, "formation_energy_eV_per_atom": -1.609, "structure_is_from": "the Materials Project"}, {"formula": "CsEr3S5", "space_group": "Pnma", "share_of_atoms": 0.273, "formation_energy_eV_per_atom": -2.326, "structure_is_by_analogy": true}], "energy_above_that_mixture_meV_per_atom": -10}, "measured": ["Measured at an unlisted temperature: a = 3.948 Å, b = 14.109 Å and c = 16.672 Å (Zeitschrift für Naturforschung B 56, 1149, 2001; COD 7222464). The relaxed volume is 1.6% smaller. In the measured cell, the relaxed fractional coordinates put every atom within 0.05 Å of its measured place.", "Measured: volume 21.11 Å³/atom (diffraction)."], "notes_on_the_results": {"notes": ["Through its 6 S, Er shares edges with 4 Er and 5 Cu, and corners with 1 Er (Er–S–Er 157°) and 4 Cu. Through its 4 S, Cu1 shares edges with 4 Er, and corners with 6 Cu (Cu–S–Cu 124 to 149°). Through its 4 S, Cu2 shares edges with 3 Er and 1 Cu, and corners with 4 Er and 4 Cu (Cu–S–Cu 112 to 149°). That count leaves out Cs.", "The relaxed crystal is itself among the listed phases, one from the Materials Project, and the Materials Project or the COD lists a sample in its space group.", "No moments survive from a start with parallel spins.", "The band gap is direct, at the zone-boundary point k = (0, 1, 0). Here k is in the reciprocal axes of the conventional cell."]}, "run_times": {"relaxation_and_ground_state": ["The learned potential PET-OMat, first guess at the structure, which DFT may not use (22 atoms): 10 s on 4 vCPUs (AMD EPYC).", "Our DFT code, r²SCAN single point (22 atoms, 24 k-points, spin-polarised): 27 s on 4 vCPUs (AMD EPYC).", "Our DFT code, r²SCAN single point (22 atoms, 96 k-points): 16 s on 16 vCPUs (AMD EPYC).", "Our DFT code, r²SCAN relaxation (22 atoms, 24 k-points, 7 steps): 15 s on 16 vCPUs (AMD EPYC).", "Our DFT code, r²SCAN single point with band energies, 2 runs (22 atoms, 24 k-points): 11 s (bands at 23 k-points) and 19 s (bands at 82 k-points) on 16 vCPUs (AMD EPYC).", "Our DFT code, r²SCAN single point with band energies (22 atoms, 24 k-points, bands at 10 k-points): 23 s on 4 vCPUs (AMD EPYC).", "Together these used 20 vCPU-minutes."]}}